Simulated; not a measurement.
{"material": "amorphous SiO₂/largely crystalline HfO₂ with an oxide layer of 75% Tl and 25% La", "family": "dipole layers between amorphous silica and largely crystalline hafnia", "design": {"dopant": "Tl", "codopant": "La", "share": 25}, "added_cations_1e14_per_cm2": {"La": 1.81, "Tl": 5.44}, "method": "Learned potentials made this structure. NEP89 quenched the two films, and PET-MAD relaxed them, and then, with every mass set to 25 u, melted the middle of the stack at 5000 K, held it at 3200 K for 4.5 ps, cooled it to 1400 K in 9 ps and then to 100 K, and relaxed it. r²SCAN at 500 eV (PAW, Γ point, dipole correction) then relaxed it for up to 12 steps, towards 0.12 eV/Å. Atoms tagged 0 stayed where the potentials put them, and those tagged 2 moved as one body. The undoped stacks' and crystalline oxides' values were calculated beforehand in the DFT code, with the same PAW files. A threshold shift is the vacuum step of a blank, which is the same stack with a layer of HfO₂, less this stack's.", "check_against_measurements": "This method missed its check: for six elements, differences between mean shifts were 0.32 V off, where 0.25 was allowed and predicting no change gives 0.44. That supports a large change's direction, and not its size. The other quantities are unchecked. No measured shift was compared for Tl.", "limits": "There is no silicon channel, gate metal or fixed charge, and the layer was put at the interface by hand. The potentials have no explicit long-range electrostatics. PET-MAD's energies favour large dipoles more than r²SCAN's do, so it probably exaggerates differences between layers. The slab's free faces can set its gap. The melt's height is fixed by an assumed volume for each oxide, which the added thickness mostly repeats.", "note": "This is one small glass. Its step scatters from glass to glass by 0.6 to 1.2 V, depending on the layer, so only the mean of many is a prediction. A state's shares are as the DFT code divides it among the atoms, and another division would give other shares.", "zero_of_the_shifts": "The blank only adds HfO₂ to HfO₂, which should shift nothing, yet its vacuum step lies 0.26 ± 0.05 V from that of the stack with no layer, for an unknown cause. So the zero of these shifts is unsure by about that much, and those from the blank were mostly more negative than the measured ones.", "threshold_shift_of_all_cells_V": {"mean": -1.09, "standard_error": 0.087, "cells": 125, "mean_from_the_stack_with_no_layer": -0.82}, "r2SCAN": {"vacuum_step_hafnia_less_silica_eV": -1.201, "slab_gap_eV": 3.146, "highest_filled_state_shares": {"O": 0.66, "Si": 0.01, "Hf": 0.03, "Tl": 0.3, "La": 0.0}, "lowest_empty_state_shares": {"O": 0.31, "Si": 0.01, "Hf": 0.11, "Tl": 0.53, "La": 0.05}, "threshold_shift_V": 0.405, "largest_force_left_eV_per_angstrom": 0.061, "dopants": {"La": {"effective_coordination_number": 6.43, "oxygen_bond_angstrom": 2.453, "share_of_its_oxygens_on_Si": 0.07, "share_of_its_oxygens_on_Hf": 0.93}, "Tl": {"effective_coordination_number": 3.91, "oxygen_bond_angstrom": 2.622, "share_of_its_oxygens_on_Si": 0.48, "share_of_its_oxygens_on_Hf": 0.7}}, "Si_O_Si_bridges": 45, "oxygens_on_one_Si": 6, "O_O_bonds": 0}, "structure_from_the_learned_potentials": {"cell_angstrom": [10.5, 10.5, 29.0], "elements": "O Si O O Si O O O Si O O O Si Si O O Si O O Si Si Si O O O O O O O Si Si O O Si O Si Si O Si O O O O O O O Si O O Si O Si O Si O Si O O O Si O O O Si O O Si Si O O O O O O Hf O O Hf O Hf O Hf O O Hf O O O O O O Hf O O Hf Hf O O Hf O Hf O O O O O O Hf Hf Hf O Hf O Hf Hf O Hf O O O O Hf O O O Hf Hf O O Hf O O O Hf O O Hf O O O Hf O O O Tl O Tl Tl Tl Tl Tl O La La O O O O", "tags": "11101001111001111000000001101101110011010000100011111010011010010000101122212222121121212211212111112211211111222112112211221221122212111222122111111111111111", "positions_angstrom": [[0.389, 8.567, 12.464], [2.455, 7.104, 14.974], [5.936, 6.127, 9.22], [5.727, 4.44, 7.418], [4.945, 8.824, 11.478], [9.86, 3.636, 6.019], [4.069, 10.345, 7.757], [7.602, 7.612, 10.484], [0.752, 1.74, 11.928], [6.821, 3.837, 9.776], [5.364, 8.209, 12.905], [3.89, 1.062, 5.415], [5.192, 7.603, 6.203], [6.085, 1.035, 10.906], [0.822, 4.741, 10.058], [3.208, 5.772, 9.225], [1.612, 6.028, 9.393], [2.062, 2.992, 5.767], [9.553, 6.292, 6.177], [6.739, 4.906, 8.576], [4.602, 10.347, 6.212], [10.162, 10.208, 6.645], [0.714, 2.523, 7.955], [4.682, 3.587, 5.331], [3.867, 2.398, 7.673], [8.669, 9.41, 13.473], [2.265, 1.429, 12.41], [0.279, 1.008, 5.847], [8.907, 2.294, 9.193], [8.418, 8.586, 9.555], [3.622, 2.554, 6.054], [1.524, 7.146, 10.604], [8.356, 7.626, 17.868], [9.664, 9.65, 12.234], [6.201, 0.14, 6.38], [4.479, 6.776, 9.046], [1.084, 7.142, 12.182], [0.628, 1.556, 10.35], [4.22, 1.172, 8.699], [3.18, 0.993, 9.932], [7.399, 4.626, 5.443], [4.439, 8.884, 5.505], [8.222, 4.952, 7.89], [5.248, 6.187, 5.408], [5.684, 1.368, 9.356], [1.017, 6.368, 7.884], [5.783, 4.693, 5.826], [9.318, 7.638, 8.512], [0.019, 5.884, 12.3], [10.475, 4.517, 11.434], [4.85, 1.606, 11.835], [3.458, 0.83, 11.52], [10.251, 0.667, 12.575], [8.778, 4.847, 6.343], [6.074, 9.928, 11.026], [7.301, 9.563, 6.882], [8.658, 9.953, 6.104], [0.551, 3.292, 12.353], [3.638, 9.772, 11.943], [10.303, 7.266, 7.268], [7.441, 1.82, 11.295], [10.142, 0.188, 8.199], [4.367, 7.405, 7.573], [8.052, 3.0, 10.352], [7.586, 9.566, 8.485], [0.325, 8.695, 6.614], [10.347, 1.604, 8.966], [0.586, 2.57, 6.339], [8.948, 4.066, 11.18], [6.732, 8.081, 6.48], [9.246, 9.572, 10.656], [4.452, 7.887, 10.259], [8.647, 9.228, 21.655], [5.148, 6.505, 21.854], [1.648, 7.979, 23.24], [6.907, 7.85, 19.946], [3.39, 1.584, 23.664], [10.394, 0.143, 22.134], [5.141, 3.976, 21.658], [10.394, 5.392, 22.141], [5.423, 10.323, 17.995], [5.15, 7.978, 23.244], [3.428, 5.185, 19.884], [3.417, 2.593, 19.662], [6.896, 0.141, 22.141], [5.005, 7.563, 18.256], [6.894, 1.581, 23.669], [6.864, 2.635, 19.807], [10.398, 9.274, 23.607], [1.646, 6.505, 21.852], [6.54, 8.936, 15.623], [8.521, 3.881, 19.529], [1.644, 1.255, 21.848], [8.333, 5.043, 17.912], [8.642, 2.728, 23.245], [1.77, 3.752, 19.477], [3.389, 10.0, 19.888], [6.875, 5.167, 20.042], [6.922, 1.234, 18.263], [9.808, 0.756, 15.878], [1.642, 2.727, 23.241], [6.901, 9.275, 23.617], [5.278, 5.066, 17.932], [10.332, 10.458, 19.919], [3.397, 6.835, 23.664], [2.211, 7.505, 18.56], [6.441, 0.432, 13.967], [5.128, 3.674, 19.47], [7.905, 10.345, 15.184], [3.499, 6.134, 17.958], [10.394, 1.58, 23.665], [3.396, 5.392, 22.139], [8.647, 6.505, 21.853], [1.484, 9.084, 19.53], [10.253, 0.836, 17.849], [8.644, 1.258, 21.852], [5.012, 9.586, 14.549], [10.405, 4.736, 19.88], [3.4, 9.277, 23.615], [10.399, 6.832, 23.668], [7.24, 1.493, 16.231], [8.597, 8.964, 19.497], [5.153, 9.226, 21.659], [5.146, 1.254, 21.855], [8.895, 2.327, 18.325], [8.649, 7.979, 23.242], [6.895, 5.39, 22.142], [8.469, 10.241, 17.923], [1.37, 10.068, 17.772], [3.395, 0.141, 22.138], [6.885, 4.023, 23.618], [1.652, 9.226, 21.654], [3.434, 8.383, 15.101], [5.142, 2.729, 23.243], [6.928, 10.408, 20.026], [10.323, 7.881, 19.604], [5.285, 9.127, 19.544], [8.636, 3.978, 21.66], [6.899, 6.831, 23.669], [1.642, 3.976, 21.658], [6.825, 6.46, 18.467], [10.387, 4.023, 23.615], [3.391, 4.026, 23.616], [5.275, 2.422, 17.856], [1.975, 3.836, 15.405], [2.215, 6.848, 13.327], [8.838, 3.242, 15.771], [7.621, 6.803, 12.546], [5.412, 2.499, 14.833], [1.388, 10.146, 14.798], [5.904, 6.286, 15.235], [3.987, 0.611, 15.396], [10.428, 6.482, 17.725], [3.416, 1.004, 17.731], [1.159, 2.28, 18.234], [3.36, 5.943, 15.768], [1.017, 7.121, 15.697], [1.878, 4.846, 17.774]]}, "structure_after_r2SCAN": {"cell_angstrom": [10.5, 10.5, 29.0], "elements": "O Si O O Si O O O Si O O O Si Si O O Si O O Si Si Si O O O O O O O Si Si O O Si O Si Si O Si O O O O O O O Si O O Si O Si O Si O Si O O O Si O O O Si O O Si Si O O O O O O Hf O O Hf O Hf O Hf O O Hf O O O O O O Hf O O Hf Hf O O Hf O Hf O O O O O O Hf Hf Hf O Hf O Hf Hf O Hf O O O O Hf O O O Hf Hf O O Hf O O O Hf O O Hf O O O Hf O O O Tl O Tl Tl Tl Tl Tl O La La O O O O", "tags": "11101001111001111000000001101101110011010000100011111010011010010000101122212222121121212211212111112211211111222112112211221221122212111222122111111111111111", "positions_angstrom": [[0.396, 8.558, 12.35], [2.335, 6.86, 14.777], [5.941, 6.132, 9.224], [5.727, 4.44, 7.418], [4.946, 8.789, 11.426], [9.86, 3.636, 6.019], [4.069, 10.345, 7.757], [7.608, 7.62, 10.481], [0.727, 1.709, 11.92], [6.81, 3.825, 9.764], [5.315, 8.02, 12.778], [3.89, 1.062, 5.415], [5.192, 7.603, 6.203], [6.072, 1.013, 10.901], [0.862, 4.692, 10.026], [3.23, 5.739, 9.213], [1.631, 5.987, 9.353], [2.062, 2.992, 5.767], [9.553, 6.292, 6.177], [6.739, 4.906, 8.576], [4.602, 10.347, 6.212], [10.162, 10.208, 6.645], [0.714, 2.523, 7.955], [4.682, 3.587, 5.331], [3.867, 2.398, 7.673], [8.619, 9.257, 13.325], [2.234, 1.368, 12.394], [0.279, 1.008, 5.847], [8.889, 2.264, 9.161], [8.415, 8.584, 9.534], [3.622, 2.554, 6.054], [1.486, 7.149, 10.49], [8.122, 7.222, 17.518], [9.647, 9.618, 12.154], [6.201, 0.14, 6.38], [4.479, 6.776, 9.046], [1.046, 7.117, 12.051], [0.629, 1.558, 10.341], [4.22, 1.172, 8.699], [3.186, 0.95, 9.934], [7.399, 4.626, 5.443], [4.439, 8.884, 5.505], [8.222, 4.952, 7.89], [5.248, 6.187, 5.408], [5.684, 1.364, 9.349], [1.017, 6.368, 7.884], [5.783, 4.693, 5.826], [9.318, 7.638, 8.512], [-0.05, 5.888, 12.18], [10.478, 4.484, 11.378], [4.835, 1.602, 11.815], [3.455, 0.797, 11.525], [10.196, 0.641, 12.535], [8.778, 4.847, 6.343], [6.062, 9.906, 10.994], [7.301, 9.563, 6.882], [8.658, 9.953, 6.104], [0.552, 3.276, 12.329], [3.676, 9.748, 11.978], [10.303, 7.266, 7.268], [7.431, 1.799, 11.281], [10.142, 0.188, 8.199], [4.367, 7.405, 7.573], [8.034, 2.967, 10.321], [7.586, 9.566, 8.485], [0.325, 8.695, 6.614], [10.347, 1.604, 8.966], [0.586, 2.57, 6.339], [8.958, 4.022, 11.124], [6.732, 8.081, 6.48], [9.248, 9.592, 10.582], [4.4, 7.929, 10.185], [8.403, 8.783, 21.313], [4.903, 6.06, 21.512], [1.404, 7.534, 22.898], [6.682, 7.443, 19.596], [3.145, 1.138, 23.322], [10.15, -0.302, 21.792], [4.896, 3.531, 21.316], [10.15, 4.947, 21.799], [5.197, 9.946, 17.68], [4.905, 7.534, 22.902], [3.19, 4.785, 19.554], [3.178, 2.212, 19.346], [6.651, -0.304, 21.799], [4.765, 7.166, 17.941], [6.649, 1.136, 23.327], [6.616, 2.247, 19.504], [10.153, 8.829, 23.265], [1.401, 6.06, 21.51], [6.409, 8.652, 15.437], [8.286, 3.492, 19.209], [1.4, 0.81, 21.506], [8.092, 4.624, 17.571], [8.397, 2.283, 22.903], [1.532, 3.376, 19.145], [3.154, 9.578, 19.558], [6.626, 4.766, 19.703], [6.692, 0.868, 17.978], [9.657, 0.502, 15.617], [1.398, 2.282, 22.899], [6.656, 8.83, 23.275], [5.044, 4.673, 17.594], [10.072, 10.025, 19.584], [3.153, 6.39, 23.322], [1.97, 7.096, 18.238], [6.302, 0.176, 13.822], [4.892, 3.289, 19.141], [7.772, 10.072, 15.052], [3.274, 5.745, 17.636], [10.15, 1.135, 23.323], [3.151, 4.947, 21.797], [8.402, 6.06, 21.511], [1.25, 8.661, 19.197], [10.043, 0.465, 17.583], [8.4, 0.813, 21.51], [4.875, 9.355, 14.412], [10.17, 4.344, 19.549], [3.155, 8.832, 23.273], [10.154, 6.388, 23.326], [7.102, 1.267, 16.004], [8.357, 8.555, 19.123], [4.908, 8.781, 21.317], [4.901, 0.809, 21.513], [8.698, 1.898, 18.13], [8.404, 7.534, 22.9], [6.65, 4.945, 21.8], [8.232, 9.846, 17.514], [1.144, 9.677, 17.468], [3.15, -0.304, 21.796], [6.641, 3.578, 23.276], [1.407, 8.781, 21.312], [3.334, 8.108, 15.026], [4.897, 2.284, 22.901], [6.718, 9.99, 19.683], [10.08, 7.471, 19.241], [5.054, 8.725, 19.201], [8.392, 3.533, 21.318], [6.655, 6.386, 23.327], [1.398, 3.531, 21.316], [6.591, 6.055, 18.127], [10.143, 3.578, 23.273], [3.146, 3.581, 23.274], [5.048, 2.046, 17.543], [1.953, 3.43, 15.101], [2.208, 6.74, 13.113], [8.735, 2.945, 15.459], [7.667, 6.727, 12.503], [5.271, 2.29, 14.726], [1.285, 9.863, 14.691], [5.724, 6.022, 14.93], [3.806, 0.399, 15.173], [10.207, 6.083, 17.372], [3.169, 0.635, 17.478], [0.943, 1.897, 17.922], [3.181, 5.613, 15.476], [0.863, 6.859, 15.419], [1.653, 4.453, 17.431]]}, "run_times": ["melt and quench of 2 cells with the learned potential PET-MAD, 64 runs (158 atoms): 2,806 to 4,915 s each on 4 vCPUs (AMD EPYC, Intel Xeon).", "r²SCAN relaxation, 125 runs (158 atoms): 82 to 870 s each on 16 vCPUs (AMD EPYC, Intel Xeon).", "HSE06 single point, 4 runs (158 atoms): 416 to 994 s each on 16 vCPUs (AMD EPYC, Intel Xeon)."]}